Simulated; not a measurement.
{"title": "Ligand's removal by a hydrogen atom, on AlN(10-10), with one NH₂ on each top Al and one H on each top N: first AlEt₃ monomer binds at N–H and loses Et as C₂H₆; and in this step an H atom takes the grafted group's Et, as C₂H₆", "sort": "ligand's removal by a hydrogen atom", "process": "Steps of this sort occur in a plasma's half-cycle of atomic layer deposition. These molecules and this surface are one of many combinations that were calculated for comparison, and need not be a working process.", "equation": "N–AlEt₂* + H → N–AlEt* + C₂H₆", "notation": "A star marks what is bound to the surface. The atoms before a grafted atom count the surface's hydrogens that its ligands have taken, and it may be bonded to more. Et is ethyl.", "surface": "AlN(10-10), with one NH₂ on each top Al and one H on each top N, carrying the product of N–H* + AlEt₃ → N–AlEt₂* + C₂H₆. Its Al atom is bonded to one N and one NH₂ of the face's own", "molecules": ["AlEt₃, triethylaluminium", "H, hydrogen atom", "C₂H₆, ethane"], "series": [{"series": "on several surfaces: first AlEt₃ monomer binds at X–H and loses Et as C₂H₆; and in this step an H atom takes the grafted group's Et, as C₂H₆", "what_changes": "the surface", "here": "AlN(10-10), with one NH₂ on each top Al and one H on each top N"}, {"series": "on AlN(10-10), with one NH₂ on each top Al and one H on each top N: first AlL₃ binds at N–H and loses L as HL; and in this step an H atom takes the grafted group's L, as HL", "what_changes": "the ligand L", "here": "Et"}], "method": {"slab": "The slab was cut from the bulk crystal, with 4 bilayers and the same ending on its back. That and the lowest 2 bilayers are held. The best arrangements from annealing with the learned potential PET-MAD-S were at most 0.01 eV lower in DFT. The cell has r²SCAN+rVV10's own lattice constants. For this record DFT relaxed all but the 72 held atoms of the slab's 158 (Al₄₉C₄H₄₅N₆₀), in a periodic cell of 10.56 by 9.95 Å at 118° (0.93 nm²) that is 30 Å high.", "dft": "Plane-wave PAW DFT in our DFT code, with a cutoff of 510 eV (around which the plane waves fade out), the Γ point alone, Gaussian smearing of 0.01 eV and a dipole correction. Each gas is one molecule in a box, at the same cutoff. Structures were converged on r²SCAN+rVV10's own forces, to 0.03 eV/Å unless a doubt says otherwise, by our optimiser, in which a learned potential only chooses the next point. Each energy is then a single point with a search for lower electronic states, magnetic ones included. The values in HSE06-D3(BJ), rev-vdW-DF2 and RPBE are such single points on r²SCAN+rVV10's structures, and not those methods' own minima or saddles. RPBE has no dispersion term, so can put a state that dispersion binds, as it does a large adsorbed molecule, far too high.", "search": "Paths were searched with the potential PET-MAD (PET-MAD-S 1.6, learned from r²SCAN without spin), with D3(BJ) added. From 2 choices of reacting atoms it relaxed 199 poses with the bonds half made, tried to climb from 19 of them to saddles, and drove the bonds from 20 other starts, and found 11 paths, repeats included. 2 of the lowest paths were then tried in DFT. The record gives one that runs downhill from the gas if there is one, and otherwise the lowest, preferring those without side reactions. Each saddle has a negative curvature in DFT, and was followed down on both sides. A lower path, or another reaction altogether, may exist. Any barrier between the gas and the path's start wasn't searched for in DFT.", "zero_point_terms": "They are harmonic, from the vibrations of 16 atoms at and around the reacting bonds, with all the others held. Each is for r²SCAN+rVV10's own states, and needn't suit a method whose value is between others.", "warnings": "The optimiser's points go through the program's interface for dynamics, which can warn of a trajectory's energy whenever the search jumps to an unrelated structure. A real change of electronic state at a given structure shows against its single point, and is then listed as a doubt."}, "known_errors": ["This sort of step hasn't been checked against measurements. Where 17 of our saddles' energies from the gas were set against experiments, mostly for small molecules on silicon and metals, r²SCAN+rVV10 was off by 0.38 eV on average (70% of their mean size), and too low in 16. On the same structures the error was 0.30 eV (55%) in rev-vdW-DF2, 0.28 eV (51%) in RPBE.", "In 97 random steps of this kind, searched with one potential, a second search with twice the tries found a path more than 0.1 eV lower, or one with no barrier, in 16, where barriers averaged 0.9 eV. Three slower ones hadn't ended, and neither search can find a mechanism that wasn't among its routes.", "On our structures, mostly of non-metals, VASP's single points repeated 133 of r²SCAN+rVV10's barriers to 0.008 eV on average (1% of their mean size), and 159 reaction energies to 0.012 eV (1%). A finer k-mesh moved such values by under 0.01 eV on average (under 1%), and by 0.17 eV at most.", "Energies are electronic ones, extrapolated to no smearing, with no zero-point, thermal or entropy terms and no spin–orbit coupling. They hold for this slab and coverage, and the slab's size wasn't varied for this case."], "reacting_bonds": {"site_and_mechanism": "at the ligand's C", "bonds_to_form": ["H159–C153"], "bonds_to_break": ["Al144–C153"]}, "outcome": "One saddle was found on the path.", "values": [{"quantity": "barrier", "definition": "The energy of the saddle less that of the path's start.", "eV": {"r²SCAN+rVV10": 0.64, "HSE06-D3(BJ)": 0.65, "rev-vdW-DF2": 0.5, "RPBE": 0.56}, "agreement": "The slab's 3 methods with dispersion span 0.15 eV, or 23% of r²SCAN+rVV10's value.", "zero_point_term_to_add_eV": {"r²SCAN+rVV10": 0.07}}, {"quantity": "saddle's energy from the gas", "definition": "The energy of the saddle less that of the reactants apart. It's negative where the saddle lies below the gas's level.", "eV": {"r²SCAN+rVV10": 0.46, "HSE06-D3(BJ)": 0.61, "rev-vdW-DF2": 0.29, "RPBE": 0.66}, "agreement": "The slab's 3 methods with dispersion agree on the sign, and span 0.32 eV, or 70% of r²SCAN+rVV10's value. RPBE, without dispersion, has the same sign as r²SCAN+rVV10.", "zero_point_term_to_add_eV": {"r²SCAN+rVV10": 0.1}}, {"quantity": "reverse barrier", "definition": "The energy of the saddle less that of the path's end.", "eV": {"r²SCAN+rVV10": 2.1, "HSE06-D3(BJ)": 2.16, "rev-vdW-DF2": 2.04, "RPBE": 2.53}, "agreement": "The slab's 3 methods with dispersion span 0.12 eV, or 6% of r²SCAN+rVV10's value.", "zero_point_term_to_add_eV": {"r²SCAN+rVV10": -0.18}}, {"quantity": "largest rise", "definition": "Each method's own largest rise from one state to a later one, between the reactants and the products, among the states that it calculated. In r²SCAN+rVV10 it's from the path's start to the saddle.", "eV": {"r²SCAN+rVV10": 0.64, "HSE06-D3(BJ)": 0.65, "rev-vdW-DF2": 0.5, "RPBE": 0.66}, "agreement": "The slab's 3 methods with dispersion span 0.15 eV, or 23% of r²SCAN+rVV10's value.", "zero_point_term_to_add_eV": {"r²SCAN+rVV10": 0.07}}, {"quantity": "adsorption energy", "definition": "The energy of the path's start less that of the reactants apart. It's negative where the gas binds, before it reacts. Only places near the reacting sites were searched.", "eV": {"r²SCAN+rVV10": -0.18, "HSE06-D3(BJ)": -0.04, "rev-vdW-DF2": -0.2, "RPBE": 0.11}, "agreement": "The slab's 3 methods with dispersion agree on the sign, and span 0.16 eV, or 89% of r²SCAN+rVV10's value. RPBE, without dispersion, has the opposite sign to r²SCAN+rVV10.", "zero_point_term_to_add_eV": {"r²SCAN+rVV10": 0.03}}, {"quantity": "reaction energy", "definition": "The energy of the products apart less that of the reactants apart. It's negative where the step releases energy. The surface after was relaxed from this path's end, and may not be in its lowest form.", "eV": {"r²SCAN+rVV10": -1.38, "HSE06-D3(BJ)": -1.29, "rev-vdW-DF2": -1.53, "RPBE": -2.06}, "agreement": "The slab's 3 methods with dispersion agree on the sign, and span 0.24 eV, or 17% of r²SCAN+rVV10's value. RPBE, without dispersion, has the same sign as r²SCAN+rVV10.", "zero_point_term_to_add_eV": {"r²SCAN+rVV10": 0.25}}, {"quantity": "reaction energy before anything leaves", "definition": "The energy of the path's end less that of the reactants apart.", "eV": {"r²SCAN+rVV10": -1.64, "HSE06-D3(BJ)": -1.56, "rev-vdW-DF2": -1.75, "RPBE": -1.87}, "agreement": "The slab's 3 methods with dispersion agree on the sign, and span 0.19 eV, or 12% of r²SCAN+rVV10's value. RPBE, without dispersion, has the same sign as r²SCAN+rVV10.", "zero_point_term_to_add_eV": {"r²SCAN+rVV10": 0.28}}, {"quantity": "desorption energy of what leaves", "definition": "The energy of the products apart less that of the path's end. It includes the surface's relaxation afterwards, and no barrier to it was searched for.", "eV": {"r²SCAN+rVV10": 0.26, "HSE06-D3(BJ)": 0.27, "rev-vdW-DF2": 0.22, "RPBE": -0.19}, "agreement": "The slab's 3 methods with dispersion agree on the sign, and span 0.05 eV, or 19% of r²SCAN+rVV10's value. RPBE, without dispersion, has the opposite sign to r²SCAN+rVV10.", "zero_point_term_to_add_eV": {"r²SCAN+rVV10": -0.03}}], "rate_constants": {"about": "log₁₀ of rates in s⁻¹ over one saddle at one site, by harmonic transition-state theory. Each takes its method's energies, and r²SCAN+rVV10's quantum vibrations of the atoms that the zero-point terms cover, with those under 50 cm⁻¹ raised to that. The spread is that of the methods with dispersion. It isn't the whole error, since tunnelling, other paths, anharmonic motion and the other atoms' entropy are left out. None is given where a barrier is too low for the theory, or from a molecule that the method binds by under 3kT. They haven't been checked against measurements, and aren't rates of growth or etching.", "tables": [{"of": "From the gas over the saddle. It's for a free site and an ideal gas at 1 Torr, and holds while adsorbed molecules mostly desorb again. None is given where they would mostly fill the site.", "rates": [{"celsius": 100, "log10_per_second": {"r²SCAN+rVV10": -2.0, "HSE06-D3(BJ)": -4.0, "rev-vdW-DF2": 0.2, "RPBE": -4.7}, "spread_in_decades": 4.2}, {"celsius": 200, "log10_per_second": {"r²SCAN+rVV10": -0.5, "HSE06-D3(BJ)": -2.1, "rev-vdW-DF2": 1.3, "RPBE": -2.7}, "spread_in_decades": 3.4}, {"celsius": 300, "log10_per_second": {"r²SCAN+rVV10": 0.5, "HSE06-D3(BJ)": -0.8, "rev-vdW-DF2": 1.9, "RPBE": -1.3}, "spread_in_decades": 2.7}, {"celsius": 400, "log10_per_second": {"r²SCAN+rVV10": 1.2, "HSE06-D3(BJ)": 0.1, "rev-vdW-DF2": 2.4, "RPBE": -0.4}, "spread_in_decades": 2.3}]}, {"of": "From the path's start over the saddle. The molecule can desorb instead, so this doesn't rank gases by how readily they react.", "rates": [{"celsius": 100, "log10_per_second": {"r²SCAN+rVV10": 3.0, "HSE06-D3(BJ)": null, "rev-vdW-DF2": 5.0, "RPBE": null}}, {"celsius": 200, "log10_per_second": {"r²SCAN+rVV10": 5.0, "HSE06-D3(BJ)": null, "rev-vdW-DF2": 6.6, "RPBE": null}}, {"celsius": 300, "log10_per_second": {"r²SCAN+rVV10": 6.3, "HSE06-D3(BJ)": null, "rev-vdW-DF2": 7.6, "RPBE": null}}, {"celsius": 400, "log10_per_second": {"r²SCAN+rVV10": null, "HSE06-D3(BJ)": null, "rev-vdW-DF2": 8.3, "RPBE": null}}]}, {"of": "Backwards from the path's end over the saddle. The molecule can desorb instead, so this doesn't rank gases by how readily they react.", "rates": [{"celsius": 100, "log10_per_second": {"r²SCAN+rVV10": -14.3, "HSE06-D3(BJ)": -15.1, "rev-vdW-DF2": -13.5, "RPBE": null}, "spread_in_decades": 1.6}, {"celsius": 200, "log10_per_second": {"r²SCAN+rVV10": -8.8, "HSE06-D3(BJ)": -9.5, "rev-vdW-DF2": -8.2, "RPBE": null}, "spread_in_decades": 1.3}, {"celsius": 300, "log10_per_second": {"r²SCAN+rVV10": -5.2, "HSE06-D3(BJ)": -5.8, "rev-vdW-DF2": -4.7, "RPBE": null}, "spread_in_decades": 1.1}, {"celsius": 400, "log10_per_second": {"r²SCAN+rVV10": -2.7, "HSE06-D3(BJ)": -3.2, "rev-vdW-DF2": -2.2, "RPBE": null}, "spread_in_decades": 1.0}]}]}, "notes": ["A separate search over sites and conformers found no product of this equation alone that lies more than 0.05 eV below this path's."], "states": {"about": "All of these are r²SCAN+rVV10's, unless a key names another method. An atom's number is its place in the cell, and a bonded neighbour is any atom within about 1.3 times the sum of the covalent radii, which at a saddle can be a mere contact. Energies count from the surface before the step, with any arriving gas far away. An imaginary wavenumber is from DFT's curvature along a direction that the optimiser's model gave, so its size is a lower limit. Stiff vibrations are the harmonic ones above 1300 cm⁻¹, of the atoms around the reacting bonds alone. Atoms' moments are Hirshfeld's. A slab's gap and edges are those of the whole thin slab at its k-points, surface states and underside included, so they aren't the material's own. Where a molecule has no bound empty level, its LUMO is a state of its box. The dipole is the whole cell's, and is positive where its positive end is on top.", "in_order": [{"state": "the surface before the step", "is": "a minimum", "lengths_Å": {"Al144–C153": 2.02}, "bonded_neighbours_Å": {"Al144": "N94 1.96, N103 1.96, C146 2.01, C153 2.02", "C153": "H158 1.10, H157 1.10, C152 1.54, Al144 2.02"}, "bader_charges_e": {"Al144": 2.42, "C153": -0.62}, "gap_eV": {"r²SCAN+rVV10": 4.19, "HSE06-D3(BJ)": 4.94}, "band_edges_from_the_vacuum_eV": {"r²SCAN+rVV10": {"highest_filled": -5.56, "lowest_empty": -1.38}, "HSE06-D3(BJ)": {"highest_filled": -6.2, "lowest_empty": -1.27}}, "dipole_e_Å": -0.15}, {"state": "the arriving gas", "is": "an atom of H", "bonded_neighbours_Å": {"H159": "none"}, "bader_charges_e": {"H159": 0.0}, "moments_muB": {"molecule": 1.0, "H159": 1.0}}, {"state": "the path's start", "is": "a minimum", "energy_eV": -0.18, "lengths_Å": {"H159–C153": 2.67, "Al144–C153": 2.03}, "bonded_neighbours_Å": {"Al144": "N94 1.95, N103 1.96, C146 2.01, C153 2.03", "C153": "H157 1.10, H158 1.11, C152 1.53, Al144 2.03", "H159": "none"}, "bader_charges_e": {"Al144": 2.42, "C153": -0.63, "H159": -0.05}, "moments_muB": {"cell": 1.0, "H159": 0.67}, "gap_eV": {"r²SCAN+rVV10": 2.23, "HSE06-D3(BJ)": 3.22}, "dipole_e_Å": -0.16}, {"state": "the saddle", "is": "a saddle", "energy_eV": 0.46, "lengths_Å": {"H159–C153": 1.49, "Al144–C153": 2.2}, "angles_deg": {"Al144–C153–H159": 146}, "imaginary_wavenumber_per_cm": 1010, "bonded_neighbours_Å": {"Al144": "N94 1.93, N103 1.94, C146 1.99, C153 2.20", "C153": "H157 1.08, H158 1.08, C152 1.52, Al144 2.20", "H159": "none"}, "bader_charges_e": {"Al144": 2.38, "C153": -0.55, "H159": -0.22}, "moments_muB": {"cell": 1.0, "H159": 0.3, "C153": 0.16}, "gap_eV": {"r²SCAN+rVV10": 1.07, "HSE06-D3(BJ)": 1.36}, "dipole_e_Å": -0.27}, {"state": "the path's end", "is": "a minimum", "energy_eV": -1.64, "lengths_Å": {"H159–C153": 1.09, "Al144–C153": 5.01}, "bonded_neighbours_Å": {"Al144": "N94 1.93, N103 1.95, C146 2.01", "C153": "H157 1.09, H159 1.09, H158 1.09, C152 1.52", "H159": "C153 1.09"}, "bader_charges_e": {"Al144": 1.76, "C153": 0.04, "H159": -0.02}, "moments_muB": {"cell": 1.0, "Al144": 0.52}, "gap_eV": {"r²SCAN+rVV10": 1.74, "HSE06-D3(BJ)": 2.11}, "dipole_e_Å": -0.11}, {"state": "the surface after the step", "is": "a minimum", "stiff_vibrations_per_cm": [1446, 1498, 2946, 3031, 3240, 3458], "bonded_neighbours_Å": {"Al144": "N94 1.93, N103 1.95, C146 2.00"}, "bader_charges_e": {"Al144": 1.75}, "moments_muB": {"cell": 1.0, "Al144": 0.52}, "gap_eV": {"r²SCAN+rVV10": 1.73, "HSE06-D3(BJ)": 2.1}, "band_edges_from_the_vacuum_eV": {"r²SCAN+rVV10": {"highest_filled": -3.54, "lowest_empty": -1.8}, "HSE06-D3(BJ)": {"highest_filled": -3.75, "lowest_empty": -1.65}}, "dipole_e_Å": -0.15}, {"state": "the leaving gas", "is": "a molecule of C₂H₆", "lengths_Å": {"H159–C153": 1.09}, "bonded_neighbours_Å": {"C153": "H159 1.09, H158 1.09, H157 1.09, C152 1.52", "H159": "C153 1.09"}, "bader_charges_e": {"C153": 0.06, "H159": -0.02}, "homo_lumo_gap_eV": {"r²SCAN+rVV10": 8.37, "HSE06-D3(BJ)": 8.77}}]}, "structures": {"about": "Positions in Å of the reacting groups and the atoms that hold them, with the vacuum along +z. The slab is periodic in its plane, so two bonded atoms may be printed a cell apart. The minima and saddles are r²SCAN+rVV10's.", "the path's start": "N94 2.04 6.06 17.60; N103 0.92 8.25 19.27; Al144 1.85 6.54 19.48; C146 3.41 6.94 20.67; C152 1.21 4.59 21.81; C153 0.63 5.48 20.70; H154 1.52 3.61 21.44; H155 2.08 5.05 22.29; H156 0.48 4.39 22.60; H157 0.08 6.29 21.21; H158 -0.16 4.88 20.19; H159 -1.67 4.18 20.30", "the saddle": "N94 2.05 6.07 17.59; N103 0.92 8.24 19.28; Al144 1.92 6.59 19.44; C146 3.41 6.95 20.71; C152 1.03 4.68 21.80; C153 0.50 5.28 20.51; H154 0.94 3.59 21.77; H155 2.07 4.93 22.02; H156 0.42 5.02 22.64; H157 -0.04 6.22 20.52; H158 0.60 4.70 19.60; H159 -0.87 4.67 20.50", "the path's end": "N94 2.05 6.06 17.55; N103 0.91 8.26 19.26; Al144 1.73 6.50 19.40; C146 3.20 6.77 20.74; C152 -1.06 3.23 22.35; C153 -2.07 4.00 21.51; H154 -1.00 2.18 22.05; H155 -0.06 3.66 22.24; H156 -1.32 3.25 23.41; H157 -2.15 5.04 21.83; H158 -1.77 4.01 20.46; H159 -3.07 3.56 21.57"}, "run_times": ["search for the lowest product with the learned potential PET-MAD and D3(BJ), 2 runs (159 to 166 atoms): 554 to 977 s each on 16 vCPUs (AMD EPYC).", "first guesses at the step's saddles with the learned potential PET-MAD and D3(BJ) (166 atoms): 471 s on 16 vCPUs (Intel Xeon).", "relaxations with a learned potential, and not DFT (158 atoms): 84 s on one shared H100.", "checks of the proposed structures with the learned potential PET-MAD and D3(BJ) (166 atoms): 73 s on 8 vCPUs (AMD EPYC).", "r²SCAN+rVV10 relaxation in our DFT code, with the learned potential PET-MAD choosing the steps, 13 runs (144 to 159 atoms): 33 to 432 s each on 16 vCPUs (AMD EPYC, Intel Xeon).", "r²SCAN+rVV10 single point in our DFT code, with a search for lower electronic states, 16 runs (144 to 159 atoms): 32 to 158 s each on 16 vCPUs (AMD EPYC, Intel Xeon).", "r²SCAN+rVV10 relaxation of a molecule in our DFT code, with the learned potential PET-MAD choosing the steps, 4 runs (1 to 22 atoms): 30 to 121 s each on 8 vCPUs (AMD EPYC, Intel Xeon).", "r²SCAN+rVV10 single point of a molecule in our DFT code, with a search for lower electronic states, 4 runs (1 to 22 atoms): 31 to 124 s each on 8 vCPUs (AMD EPYC, Intel Xeon).", "search for the step's paths with the learned potential PET-MAD and D3(BJ) (159 atoms): 6,430 s on 16 vCPUs (Intel Xeon).", "r²SCAN+rVV10 search for saddles and their ends in our DFT code, with the learned potential PET-MAD choosing the steps (159 atoms): 4,197 s on 16 vCPUs (AMD EPYC).", "rev-vdW-DF2 single point of a molecule in our DFT code, with a search for lower electronic states, 2 runs (1 to 8 atoms): 10 s each on 8 vCPUs (AMD EPYC).", "RPBE single point of a molecule in our DFT code, with a search for lower electronic states, 2 runs (1 to 8 atoms): 7 to 12 s each on 8 vCPUs (AMD EPYC).", "HSE06-D3(BJ) single point of a molecule in our DFT code, with a search for lower electronic states, 2 runs (1 to 8 atoms): 8 to 117 s each on 8 vCPUs (AMD EPYC, Intel Xeon).", "rev-vdW-DF2 single point in our DFT code, with a search for lower electronic states (158 atoms): 39 s on 16 vCPUs (AMD EPYC).", "RPBE single point in our DFT code, with a search for lower electronic states (158 atoms): 20 s on 16 vCPUs (AMD EPYC).", "HSE06-D3(BJ) single point in our DFT code, with a search for lower electronic states (158 atoms): 12 s on one H200.", "rev-vdW-DF2 single points on 4 structures in our DFT code, with a search for lower electronic states (159 atoms): 473 s on 16 vCPUs (Intel Xeon).", "RPBE single points on 4 structures in our DFT code, with a search for lower electronic states (159 atoms): 202 s on 16 vCPUs (Intel Xeon).", "HSE06-D3(BJ) single points on 4 structures in our DFT code, with a search for lower electronic states (159 atoms): 93 s on one H100.", "r²SCAN+rVV10 force constants by finite differences in our DFT code, 5 runs (151 to 159 atoms): 536 to 1,145 s each on 16 vCPUs (AMD EPYC, Intel Xeon).", "r²SCAN+rVV10 force constants by finite differences in our DFT code, 2 runs (1 to 8 atoms): 24 to 80 s each on 8 vCPUs (AMD EPYC)."]}